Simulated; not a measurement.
{"formula": "TiPdAs", "space_group": "Pnma", "property": "Bader charges", "method": {"name": "r²SCAN, with Bader's analysis of the density", "program": "our DFT code", "known_error": "In our tests on over 100 crystals, our DFT code's and VASP's mean charges of an element differed by 0.01 e in the median, and by about 0.3 e at most, in perchlorates, where our DFT code's match a calculation with all the electrons."}, "notes": ["A Bader charge is not an oxidation state: in a salt it's usually smaller, and in an alloy it also counts how the atoms share the space.", "Our own script averages the atoms' charges, and gives any maximum of the density on a bond between two like atoms of a non-metal or metalloid to those atoms.", "Electrons between the atoms, as in an electride, count as an atom's unless the density has a maximum there.", "The remaining notes are on the crystal's structure and ground state.", "r²SCAN can give a metal moments that are too large, or that the real one lacks, and can choose the wrong order."], "caution": "The crystal's structure or ground state is in some doubt; see the notes after the results.", "values": {"mean_charges_e": {"Ti": 1.4, "Pd": -0.5, "As": -0.9}, "mean_basin_volumes_Å3": {"Ti": 10.9, "Pd": 17.2, "As": 19.0}}, "structure": {"cell": {"a": 6.36, "b": 3.9, "c": 7.599}, "sites": [["Ti", "4c", 0.0374, 0.25, 0.1782], ["Pd", "4c", 0.1415, 0.25, 0.5629], ["As", "4c", 0.2378, 0.25, 0.8766]], "relaxed_in": "r²SCAN", "starting_structure": "a calculated one from the Alexandria database"}, "ground_state": {"method": "r²SCAN", "program": "our DFT code", "energy_above_hull_meV_per_atom": 36, "magnetic_order": "ferromagnetic"}, "notes_on_the_results": {"notes": ["The remaining notes are on the crystal's structure and ground state.", "Learned potentials relaxed some other structures of this formula and put them higher, and DFT didn't calculate them, so one may still be lower."]}, "run_times": {"this_property": ["Our DFT code, r²SCAN single point with Bader charges (12 atoms, 512 k-points, spin-polarised): 59 s on 16 vCPUs (AMD EPYC)."]}}